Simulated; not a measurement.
{"formula": "Hf3PTe3", "space_group": "I4_132", "property": "electric field gradients and quadrupole couplings", "method": {"name": "r²SCAN", "program": "dft", "known_error": "These runs use's own PAW data, which differ from the ground state's."}, "notes": ["The gradients are for atoms at rest. Vzz is the tensor's principal value of largest size. A coupling is the size of eQVzz/h, for the isotope's tabulated quadrupole moment Q (Stone, IAEA, INDC(NDS)-0833, 2021).", "Spin–orbit coupling is left out, which can move the gradients at and beside Hf and Te. In our tests it moved some heavy elements' by next to nothing, and Bi's in Bi₂Se₃ by over half."], "caution": "Some of these results are doubtful; see the notes after them.", "structure": {"cell": {"a": 11.123}, "sites": [["Hf", "24g", 0.125, 0.1051, 0.3551], ["P", "8a", 0.125, 0.125, 0.125], ["Te", "24h", 0.125, 0.381, 0.869]], "relaxed_in": "r²SCAN", "starting_structure": "a guess, made by putting other elements into another crystal's structure, and relaxing or resizing it with learned potentials"}, "values": {"sites": {"Hf": {"Vzz_1e21_V_per_m2": 6.87, "asymmetry": 0.91, "Vzz_axis": "at 40° to its shortest bond (to P)", "isotope": "177Hf", "quadrupole_coupling_size_MHz": 560, "highest_NQR_line_MHz": 109}, "P": {"Vzz_1e21_V_per_m2": -0.39, "asymmetry": 0.0}, "Te": {"Vzz_1e21_V_per_m2": 15.3, "asymmetry": 0.1}}}, "ground_state": {"method": "r²SCAN", "program": "dft", "energy_above_hull_meV_per_atom": 0, "magnetic_order": "none"}, "notes_on_the_results": {"notes": ["At P and Te, a coarser mesh of k-points may change the gradient by up to a quarter, or by 0.04 × 10²¹ V/m² where it is small.", "Where the asymmetry is near 1, Vzz's sign and axis say little.", "The remaining notes are on the crystal's structure and ground state.", "The ground state's bands, in r²SCAN, touch or overlap only slightly, and that functional can close a real gap.", "Spin–orbit coupling takes the ground state's density of states at the Fermi level from 0.20 to 0.26 per eV per atom."]}, "run_times": {"this_property": ["r²SCAN single point with electric field gradients (28 atoms, 6×6×6 k-mesh): 2.8 min on 4 vCPUs (Intel Xeon).", "r²SCAN single point with electric field gradients on a coarser k-mesh as a check (28 atoms, 5×5×5 k-mesh): 2.6 min on 4 vCPUs (Intel Xeon).", "Together these used 22 vCPU-minutes."]}}